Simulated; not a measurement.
{"formula": "LiPdGaF6", "space_group": "P-31c", "property": "lattice thermal conductivity", "of": {"temperature_K": 300}, "method": {"name": "the phonons' Boltzmann equation with three-phonon, four-phonon and isotope scattering but none by spins, and wave-like tunnelling between branches, on forces from r²SCAN", "program": "The DFT code, phono3py 4.13 and FourPhonon 1.3, with our own scripts for the force constants", "known_error": "In our test of r²SCAN near 300 K on 44 crystals that are bonded in three dimensions, it lay typically 13% above single crystals' measured values and 50% above polycrystals', and one in ten was off by a factor of 2. None of those was a metal or a magnet, or held hydrogen."}, "notes": ["The crystal is taken as perfectly ordered, and any mixing of its elements on one kind of site, as in a solid solution, would usually lower the conductivity, and greatly if their masses differ widely.", "The conductivity is a mean over directions, for the perfect lattice as it is at 0 K, whether or not that survives to this temperature.", "The force constants were fitted to the forces in 78 randomly displaced supercells, with Born charges found by perturbation theory with PBEsol+U, on the crystal as relaxed in that, with a U of 3.5 eV on Pd.", "The forces are those of the antiferromagnetic state that was calculated, at 0 K. Heat that the spins carry is left out, and so is their scattering of phonons. That scattering would lower the lattice's part, above all where the spins are disordered. In our test at 300 K, MnF₂, MnO and MnTe, and NiO and Fe₂O₃ with a U, came out at 0.7 to 1.4 times their measured conductivities, but Cr₂O₃ at 3.4 times.", "The strongest bonds set the cubic forces' share, which says little of a loosely held atom.", "The carriers' medians are weighted by the heat that each mode carries, and that of the free path needn't be the product of the other two. These medians follow whichever modes still carry the heat, so more scattering can raise them.", "Branches are counted from the lowest at each wavevector.", "The phonons' mesh has 405 wavevectors, and a listed mode's share of the heat is that of all its equivalent wavevectors together. The modes nearest Γ also stand for the longer waves that the mesh misses, so their shares, and those of the lowest frequencies, depend on the mesh.", "Tunnelling between branches is in the conductivity, and is left out of the shares of the heat and of the medians.", "The heat capacity and the diffusivity too are the vibrations' alone.", "Wavevectors q are in the reciprocal axes of the conventional cell.", "The remaining notes are on the crystal's structure and ground state.", "r²SCAN can choose the wrong magnetic order, or give one to a crystal that really has none."], "caution": "The crystal's structure or ground state is in some doubt; see the notes after the results.", "structure": {"cell": {"a": 5.056, "c": 9.228}, "sites": [["Li", "2c", "1/3", "2/3", 0.25], ["Pd", "2b", 0, 0, 0], ["Ga", "2d", "2/3", "1/3", 0.25], ["F", "12i", 0.0149, 0.3622, 0.6364]], "relaxed_in": "r²SCAN", "starting_structure": "a calculated one from the Materials Project"}, "values": {"conductivity_W_per_m_K": 5.8, "conductivity_by_axis_W_per_m_K": {"a": 5.7, "b": 5.7, "c": 6.0}, "isotopically_pure_conductivity_W_per_m_K": 5.8, "conductivity_in_100_nm_grains_W_per_m_K": 4.1, "conductivity_by_axis_within_one_100_nm_grain_W_per_m_K": {"a": 4.0, "b": 4.0, "c": 4.2}, "frequency_below_which_heat_is_carried_in_100_nm_grains_cm-1": {"50%": 70, "90%": 144}, "percent_of_heat_by_the_lowest_three_branches_in_100_nm_grains": 67, "lattice_thermal_diffusivity_mm2_per_s": 1.9, "isochoric_heat_capacity_MJ_per_m3_K": 3.03, "heat_carriers": {"median_free_path_nm": 37, "median_speed_km_per_s": 2.8, "median_lifetime_ps": 11, "percent_of_heat_capacity_that_carries_half_the_heat": 0.9}, "frequency_below_which_heat_is_carried_cm-1": {"50%": 59, "90%": 123}, "percent_of_heat_by_frequency_cm-1": {"0 to 40": 27, "40 to 60": 24, "60 to 80": 21, "80 to 100": 13, "100 to 120": 5, "120 to 140": 3, "140 to 160": 2, "160 to 180": 1, "over 180": 4}, "percent_of_heat_by_branch": {"1": 27, "2": 27, "3": 21, "4": 7, "5": 5, "6": 2, "7 to 54": 11}, "modes_that_carry_the_most_heat": [{"branch": 2, "at": "q = (1/9, 0, 1/5)", "equivalent_wavevectors": 12, "frequency_cm-1": 33, "speed_km_per_s": 3.7, "lifetime_ps": 27, "percent_of_heat": 6.3}, {"branch": 1, "at": "q = (1/9, 0, 1/5)", "equivalent_wavevectors": 12, "frequency_cm-1": 27, "speed_km_per_s": 2.6, "lifetime_ps": 43, "percent_of_heat": 5.2}, {"branch": 3, "at": "q = (1/9, 0, 0)", "equivalent_wavevectors": 6, "frequency_cm-1": 44, "speed_km_per_s": 5.0, "lifetime_ps": 18, "percent_of_heat": 4.8}, {"branch": 2, "at": "q = (1/9, 0, 0)", "equivalent_wavevectors": 6, "frequency_cm-1": 31, "speed_km_per_s": 3.5, "lifetime_ps": 32, "percent_of_heat": 4.2}, {"branch": 3, "at": "q = (1/9, 0, 1/5)", "equivalent_wavevectors": 12, "frequency_cm-1": 60, "speed_km_per_s": 5.2, "lifetime_ps": 9.1, "percent_of_heat": 4.1}, {"branch": 3, "at": "q = (0, 0, 1/5)", "equivalent_wavevectors": 2, "frequency_cm-1": 34, "speed_km_per_s": 4.6, "lifetime_ps": 49, "percent_of_heat": 3.4}, {"branch": 1, "at": "q = (1/9, 0, 0)", "equivalent_wavevectors": 6, "frequency_cm-1": 20, "speed_km_per_s": 2.4, "lifetime_ps": 48, "percent_of_heat": 2.8}, {"branch": 1, "at": "q = (1/9, 0, 2/5)", "equivalent_wavevectors": 12, "frequency_cm-1": 41, "speed_km_per_s": 2.8, "lifetime_ps": 21, "percent_of_heat": 2.2}], "heat_capacity_weighted_anharmonic_linewidth_percent_of_frequency": 3.1, "cubic_forces_at_classical_thermal_displacements_percent_of_harmonic": 21, "four_phonon_percent_of_heat_carrying_phonons_scattering": 7, "tunnelling_percent_of_conductivity": 7}, "ground_state": {"method": "r²SCAN", "program": "dft", "energy_above_hull_meV_per_atom": 0, "magnetic_order": "antiferromagnetic"}, "notes_on_the_results": {"notes": ["The conductivity would be 7% higher without four-phonon scattering, and unchanged in the relaxation-time approximation.", "Our own correction for the longest sound waves, which phono3py's mesh samples poorly, gives 13% of the conductivity.", "The grains' walls are taken to scatter every phonon. The conductivity in grains includes 0.42 W/(m K) of tunnelling, which was calculated again with the walls' scattering added to the modes' widths. The values by axis within one grain include tunnelling.", "Tunnelling isn't calculated again for the mean values without four-phonon scattering and with one isotope of each element, but is held at 0.42 W/(m K).", "By the fitted force constants, the lowest optical mode at Γ is 107 cm⁻¹, moving the atoms mostly perpendicular to c, with 59% of its kinetic energy on F and 38% on Ga; and the lowest mode of the waves that double the cell, at A, is 59 cm⁻¹, moving the atoms mostly perpendicular to c, with 41% of its kinetic energy on F, 33% on Pd and 24% on Ga. A mode can be low because its atoms are heavy, so these shares needn't show which atom is held most loosely.", "A separate calculation of its harmonic spectrum, by frozen waves, found no imaginary mode at its own wavevectors.", "The remaining notes are on the crystal's structure and ground state.", "Without a U, the gap in r²SCAN of a compound with moments on an open d shell can be several times too narrow."]}, "run_times": {"this_property": ["Drawing of randomly displaced supercells: 2 s on 4 vCPUs (Intel Xeon).", "r²SCAN single point, 82 runs (spin-polarised): from 10 s (54 atoms, 6 k-points) to 39 s (90 atoms, 6 k-points) on 16 vCPUs (AMD EPYC), summing to 27 min.", "PBEsol+U single point (18 atoms, 48 k-points, spin-polarised): 11 s on 4 vCPUs (AMD EPYC).", "PBEsol+U single point (18 atoms, 256 k-points, spin-polarised): 11 s on 16 vCPUs (AMD EPYC).", "PBEsol+U relaxation (18 atoms, 48 k-points, spin-polarised, 5 steps): 10 s on 16 vCPUs (AMD EPYC).", "PBEsol+U single point with band energies, 2 runs (18 atoms, 256 k-points, spin-polarised): 17 s (bands at 73 k-points) and 17 s (bands at 67 k-points) on 16 vCPUs (AMD EPYC).", "PBEsol+U DFPT permittivity and Born charges with their ground state (18 atoms, 75 k-points, further k-points of its own for the field's response, spin-polarised): 24 s on 16 vCPUs (AMD EPYC).", "phono3py and FourPhonon, phonon Boltzmann transport with three-phonon scattering and randomly sampled four-phonon processes, after a fit of force constants to given forces (18 atoms, 405 three-phonon q-points): 4.2 min on 16 vCPUs (AMD EPYC).", "Together these used 8.7 vCPU-hours."]}}